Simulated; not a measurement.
{"formula": "Ti4Mn3Ga", "space_group": "Pmmm", "property": "electric field gradients and quadrupole couplings", "method": {"name": "r²SCAN", "program": "dft", "known_error": "In our tests on 74 crystals, none a known magnet or with a U, 83 quadrupole couplings lay typically 10% from the measured ones, but small ones can be far off, and in four salts with nearly degenerate d orbitals Fe's Mössbauer splittings were mostly 1.6 to 3 times too large."}, "notes": ["The gradients are for atoms at rest. Vzz is the tensor's principal value of largest size. A coupling is the size of eQVzz/h, for the isotope's tabulated quadrupole moment Q (Stone, IAEA, INDC(NDS)-0833, 2021). A site's number counts its element's sites in the structure's order.", "The gradients are those of the magnetic state, whose order, uneven filling of the orbitals or slight distortion can give a site a gradient or an asymmetry that the structure's symmetry forbids. Where it makes a site's atoms differ, the largest is given. An NQR line leaves out the hyperfine field of that order, which would split it.", "The remaining notes are on the crystal's structure and ground state.", "r²SCAN can give a metal moments that are too large, or that the real one lacks, and can choose the wrong order."], "caution": "Some of these results are doubtful; see the notes after them.", "structure": {"cell": {"a": 3.09, "b": 4.403, "c": 8.497}, "sites": [["Ti", "1a", 0, 0, 0], ["Ti", "1c", 0, 0, 0.5], ["Ti", "2r", 0, 0.5, 0.2354], ["Mn", "1f", 0.5, 0.5, 0], ["Mn", "2s", 0.5, 0, 0.2496], ["Ga", "1h", 0.5, 0.5, 0.5]], "relaxed_in": "r²SCAN", "starting_structure": "a calculated one from the Alexandria database"}, "values": {"sites": {"Ti1": {"Vzz_1e21_V_per_m2": -1.33, "asymmetry": 0.15, "isotope": "49Ti", "quadrupole_coupling_size_MHz": 7.95, "highest_NQR_line_MHz": 1.7}, "Ti2": {"Vzz_1e21_V_per_m2": 3.5, "asymmetry": 0.75, "isotope": "49Ti", "quadrupole_coupling_size_MHz": 20.9, "highest_NQR_line_MHz": 4.21}, "Ti3": {"Vzz_1e21_V_per_m2": 1.7, "asymmetry": 0.92, "isotope": "49Ti", "quadrupole_coupling_size_MHz": 10.1, "highest_NQR_line_MHz": 1.97}, "Mn1": {"Vzz_1e21_V_per_m2": -0.38, "asymmetry": 0.24, "isotope": "55Mn", "quadrupole_coupling_size_MHz": 3.0, "highest_NQR_line_MHz": 0.891}, "Mn2": {"Vzz_1e21_V_per_m2": -0.94, "asymmetry": 0.06, "isotope": "55Mn", "quadrupole_coupling_size_MHz": 7.47, "highest_NQR_line_MHz": 2.24}, "Ga": {"Vzz_1e21_V_per_m2": 2.54, "asymmetry": 0.58, "Vzz_axis": "along a", "isotope": "69Ga", "quadrupole_coupling_size_MHz": 10.5, "highest_NQR_line_MHz": 5.55}}}, "ground_state": {"method": "r²SCAN", "program": "dft", "energy_above_hull_meV_per_atom": 34, "magnetic_order": "ferrimagnetic", "kind_of_order_is_decided_in_this_method": false}, "notes_on_the_results": {"notes": ["By Löwdin's projections, Ga's p orbital along the axis of Vzz holds 0.84 electrons, and the two across it 1.02 each on average. These counts move charge from anions to cations, so they compare only between sites with like neighbours, and to about 0.03 electron. In our tests an imbalance of under 0.2 electron followed the gradient poorly.", "At Ti1, Ti2, Ti3, Mn1 and Mn2, a coarser mesh of k-points may change the gradient by up to a quarter, or by 0.04 × 10²¹ V/m² where it is small.", "Where the asymmetry is near 1, Vzz's sign and axis say little.", "The remaining notes are on the crystal's structure and ground state.", "Another structure of this formula, one built by analogy with a form of Ti₄Mn₃Fe, in space group P4/mmm, lies 27 meV per atom below the crystal.", "The magnetic order is undecided, since the lowest states are too close to rank with confidence."]}, "run_times": {"this_property": ["r²SCAN single point with electric field gradients, 2 runs (8 atoms, spin-polarised): 73 s (1,650 k-points) and 3.0 min (3,458 k-points) on 16 vCPUs.", "r²SCAN single point (8 atoms, 704 k-points, spin-polarised): 37 s on 16 vCPUs (AMD EPYC).", "Together these used 78 vCPU-minutes."]}}